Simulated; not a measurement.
{"title": "On bare rutile TiO₂(110), one Ti atom takes 4 HCOO", "sort": "removal by an acid", "process": "A model of a step in thermal atomic layer etching. Materials and reagents are varied systematically, so this pair needn't be a known or workable etch.", "surface": "bare rutile TiO₂(110). The reacting atom is one of the top Ti atoms, chosen for its low coordination. It starts with 5 O as neighbours.", "notation": "Each energy is that of its equation's right side less the left, so it's negative where energy is released. What isn't in square brackets is a gas.", "series": [{"series": "On oxides, a metal atom takes 4 HCOO", "what_changes": "the surface", "here": "bare rutile TiO₂(110)"}, {"series": "On the (110) face of a rutile dioxide, a metal atom takes 4 HCOO", "what_changes": "the compound", "here": "TiO₂"}, {"series": "On bare rutile TiO₂(110), one Ti atom takes 4 of an anionic ligand", "what_changes": "the ligand", "here": "HCOO"}, {"series": "On bare rutile TiO₂(110), one Ti atom takes one HCOO after another", "what_changes": "their number", "here": 4}, {"series": "On oxides, a metal atom takes as many HCOO as its valence", "what_changes": "the surface", "here": "bare rutile TiO₂(110)"}], "method": {"slab": "The slab was cut from the bulk crystal, with 3 trilayers, of which the lowest is held. Its back has split water, which stands in for the crystal below. For this record DFT relaxed all but the 54 held atoms of the slab's 126 (Ti₃₆H₁₂O₇₈), in a periodic cell of 10.97 by 10.97 Å at 72° (1.15 nm²) that is 30 Å high.", "dft": "Plane-wave PAW DFT in our DFT code, with a cutoff of 570 eV (around which the plane waves fade out), the Γ point alone, Gaussian smearing of 0.02 eV and a dipole correction. Each gas is one molecule in a box, at the same cutoff. Structures were converged on r²SCAN+rVV10's own forces, to 0.03 eV/Å unless a doubt says otherwise, by our optimiser, in which a learned potential only chooses the next point. Each energy is then a single point with a search for lower electronic states, magnetic ones included. The values in HSE06-D3(BJ), rev-vdW-DF2, RPBE and ωB97M-V are such single points on r²SCAN+rVV10's structures, and not those methods' own minima or saddles. RPBE has no dispersion term, so can put a state that dispersion binds, as it does a large adsorbed molecule, far too high.", "search": "Each changed surface was searched with the potential PET-MAD-S 1.6, learned from r²SCAN without spin, with D3(BJ) added, in 672 to 768 relaxations from random starts, short hot dynamics, ligands placed anew, hops of anions and hops of protons. Only forms in which every ligand is whole and bonded to the reacting atom, and no other metal atom has moved by over 1.6 Å, were counted. Those counts include a deeper search, from new starts and with more moves of anions, for the surface with 3 HCOO on its Ti atom and 3 H on its O atoms, the surface with 4 HCOO on its Ti atom and 4 H on its O atoms and the surface without its Ti atom and with 4 H in its place. The vacancy was also searched without the limit on moves, which gained 0.1 eV at most. Molecules' shapes and spins were searched with the learned potential OrbMol-v2. DFT relaxed the lowest one or few of each, and its own lowest is given. A lower form may exist.", "crystal": "The bulk crystal is TiO₂ in the space group P4_2/mnm, relaxed in r²SCAN+rVV10, with a 4×4×7 mesh of k-points."}, "known_errors": ["This sort missed our check against whether acetylacetone etches oxide powders continuously, a little or not at all, which tests only an order. Over 9 cases, the energy of an atom's whole removal from one flat face in r²SCAN+rVV10 put 7 of 20 like pairs (35%) in the measured order, where the mark was 75% and chance gives 50%. So these energies alone don't tell which oxides an acid etches. No other acid was tested. Split afterwards, 4 of 6 pairs of one valence were right, but only 3 of the other 14. The likely reason is that these energies lack the entropy of the gas that is used up, and so favour a metal that takes more ligands.", "A search with twice the effort and another seed led DFT to a form of one of the changed surfaces over 0.1 eV lower in 11 of 46 repeated cases (by up to 1.33 eV). Those repeats were made without any deeper search. On halides, slabs with 1.5 to 2.1 times the atoms changed 12 cases' energies by 0.076 eV on average (2.1% of their mean size), and by at most 0.22. VASP, on the same structures and where it found the same total moments, changed 26 cases' energies by 0.035 eV on average (1.3% of their mean size), and by at most 0.18. A finer k-mesh changed 24 cases' energies by 0.007 eV on average (0.2% of their mean size), and by at most 0.08.", "With two or more ligands on the atom, one search alone can miss a far lower form. ", "Molecules and crystals passed our check of the changes between like cases, against measured or tabulated enthalpies, which include the vibrations that these energies lack. r²SCAN+rVV10's mean errors, with their shares of the enthalpies' mean size, were 0.17 eV (5%) for 19 sublimations of halides, 0.10 eV (9%) for 13 gaseous dimers and adducts, 0.31 eV (33%) for 9 gas reactions that each exchange two to four F for Cl (half of it from InF₃ alone) and 0.33 eV (35%) for 4 reactions that form gaseous acetylacetonates. In the first two groups its values mostly lie above the enthalpies. On r²SCAN+rVV10's structures the four shares were 4, 8, 50 and 52% in HSE06-D3(BJ); 11, 10, 39 and 46% in rev-vdW-DF2; 43, 42, 41 and 53% in RPBE; 4, 5, 35 and 24% in ωB97M-V.", "Energies are electronic ones, extrapolated to no smearing, with no zero-point, thermal or entropy terms and no spin–orbit coupling. They hold for this slab and coverage, and the slab's size wasn't varied for this case.", "These are differences between minima. No barrier was calculated, nor any decomposition of the ligands, and each gas is the one written molecule, though some would condense or form larger ones."], "doubts": ["Some of these results are doubtful; see the notes after them."], "values": [{"quantity": "energy to take up the last ligand from its acid", "definition": "[the surface with 3 HCOO on its Ti atom and 3 H on its O atoms] + HCOOH → [the surface with 4 HCOO on its Ti atom and 4 H on its O atoms]", "eV": {"r²SCAN+rVV10": -0.85, "HSE06-D3(BJ)": -0.68, "rev-vdW-DF2": -0.74, "RPBE": -0.09, "ωB97M-V": -0.98}, "agreement": "The 4 methods with dispersion agree on the sign, and span 0.30 eV, or 35% of r²SCAN+rVV10's value. RPBE, without dispersion, has the same sign as r²SCAN+rVV10."}, {"quantity": "energy for the atom to leave with its ligands", "definition": "[the surface with 4 HCOO on its Ti atom and 4 H on its O atoms] → [the surface without its Ti atom and with 4 H in its place] + Ti(HCOO)₄", "eV": {"r²SCAN+rVV10": 3.47, "HSE06-D3(BJ)": 3.76, "rev-vdW-DF2": 3.06, "RPBE": 0.73, "ωB97M-V": 3.74}, "agreement": "The 4 methods with dispersion agree on the sign, and span 0.70 eV, or 20% of r²SCAN+rVV10's value. RPBE, without dispersion, has the same sign as r²SCAN+rVV10."}, {"quantity": "energy of the whole removal from this site", "definition": "[the starting surface] + 4 HCOOH → [the surface without its Ti atom and with 4 H in its place] + Ti(HCOO)₄", "eV": {"r²SCAN+rVV10": -1.14, "HSE06-D3(BJ)": -0.37, "rev-vdW-DF2": -0.7, "RPBE": 0.22, "ωB97M-V": -0.91}, "agreement": "The 4 methods with dispersion agree on the sign, and span 0.77 eV, or 68% of r²SCAN+rVV10's value. RPBE, without dispersion, has the opposite sign to r²SCAN+rVV10."}, {"quantity": "energy of the whole removal from the bulk crystal", "definition": "[one Ti atom's share of the bulk crystal] + 4 HCOOH → Ti(HCOO)₄ + 2 H₂O", "eV": {"r²SCAN+rVV10": 0.74, "HSE06-D3(BJ)": 1.34, "rev-vdW-DF2": 0.8, "RPBE": 0.65, "ωB97M-V": 0.99}, "agreement": "The 4 methods with dispersion agree on the sign, and span 0.60 eV, or 81% of r²SCAN+rVV10's value. RPBE, without dispersion, has the same sign as r²SCAN+rVV10."}], "notes": ["In the search for the surface with 3 HCOO on its Ti atom and 3 H on its O atoms, the learned potential met a form 0.80 eV below its own lowest, in which a ligand was no longer bonded to the reacting atom, and which DFT didn't calculate. That form was passed over, so the state may be metastable.", "With 3 HCOO, the Ti atom has moved 2.0 Å from its site, and is already partly removed.", "In the search for the surface with 4 HCOO on its Ti atom and 4 H on its O atoms, the learned potential met a form 1.00 eV below its own lowest, in which a ligand was no longer bonded to the reacting atom, and which DFT didn't calculate. That form was passed over, so the state may be metastable.", "With 4 HCOO, 1 of the surface's own O has changed site. That state's energy includes this, on which the methods can differ much.", "With 4 HCOO, the Ti atom has moved 4.9 Å from its site, and is already partly removed."], "states": {"about": "All of these are r²SCAN+rVV10's, unless a key names another method. An atom's number is its place in the cell, and a bonded neighbour is any atom within about 1.3 times the sum of the covalent radii. A slab's gap and edges are those of the whole thin slab at its k-points, surface states and underside included, so they aren't the material's own. Where a molecule has no bound empty level, its LUMO is a state of its box. The dipole is the whole cell's, and is positive where its positive end is on top. Numbers differ from state to state. Positions are those of the reacting atom, its ligands and their bonded neighbours, or of the atoms around a vacancy, with the vacuum along +z.", "each": [{"state": "the starting surface", "formula": "Ti₃₆H₁₂O₇₈", "bonded_neighbours_Å": {"Ti98": "O86 1.79, O110 1.94, O109 1.94, O119 1.94, O118 1.94"}, "bonds_that_tie_it_to_the_surface_Å": {"Ti98": [1.79, 1.94, 1.94, 1.94, 1.94]}, "bader_charges_e": {"Ti98": 2.33}, "gap_eV": {"r²SCAN+rVV10": 2.27, "HSE06-D3(BJ)": 3.43}, "band_edges_from_the_vacuum_eV": {"r²SCAN+rVV10": {"highest_filled": -7.53, "lowest_empty": -5.26}, "HSE06-D3(BJ)": {"highest_filled": -8.27, "lowest_empty": -4.84}}, "dipole_e_Å": -0.52}, {"state": "the surface with 3 HCOO on its Ti atom and 3 H on its O atoms", "formula": "Ti₃₆C₃H₁₈O₈₄", "other_starts_relaxed_by_dft_lie_higher_by_eV": [0.06, 0.06, 0.13], "bonded_neighbours_Å": {"Ti98": "O109 1.89, O122 1.89, O110 1.91, O133 1.95, O129 2.07, O137 2.09", "H139": "O125 1.03", "H140": "O118 0.98", "H141": "O126 0.97"}, "bonds_that_tie_it_to_the_surface_Å": {"Ti98": [1.89, 1.89, 1.91]}, "ligands'_bonds_to_metal_atoms_Å": ["HCOO: O127–Ti97 2.05, O129–Ti98 2.07", "HCOO: O133–Ti98 1.95", "HCOO: O135–Ti99 2.07, O137–Ti98 2.09"], "rise_from_its_starting_place_Å": 1.64, "bader_charges_e": {"Ti98": 2.36, "O127": -1.25, "O129": -1.23, "O131": -1.21, "O133": -1.22, "O135": -1.26, "O137": -1.24, "sum over the ligands": -1.99}, "gap_eV": {"r²SCAN+rVV10": 2.24, "HSE06-D3(BJ)": 3.4}, "dipole_e_Å": -0.14}, {"state": "the surface with 4 HCOO on its Ti atom and 4 H on its O atoms", "formula": "Ti₃₆C₄H₂₀O₈₆", "other_starts_relaxed_by_dft_lie_higher_by_eV": [0.15, 0.18, 0.39, 0.46, 0.47, 0.55], "bonded_neighbours_Å": {"H127": "O109 0.98", "H144": "O119 0.98", "H145": "O125 0.98", "H146": "O125 0.98"}, "bonds_that_tie_it_to_the_surface_Å": {"Ti98": [1.74]}, "ligands'_bonds_to_metal_atoms_Å": ["HCOO: O132–Ti98 1.92", "HCOO: O136–Ti106 2.20, O136–Ti107 2.20, O138–Ti98 2.03", "HCOO: O140–Ti98 1.91, O142–Ti100 2.18"], "rise_from_its_starting_place_Å": 3.09, "bader_charges_e": {"Ti98": 2.34, "O128": -1.27, "O130": -1.21, "O132": -1.21, "O134": -1.24, "O136": -1.29, "O138": -1.24, "O140": -1.22, "O142": -1.26, "sum over the ligands": -2.63}, "gap_eV": {"r²SCAN+rVV10": 2.21, "HSE06-D3(BJ)": 3.36}, "band_edges_from_the_vacuum_eV": {"r²SCAN+rVV10": {"highest_filled": -6.71, "lowest_empty": -4.5}, "HSE06-D3(BJ)": {"highest_filled": -7.4, "lowest_empty": -4.04}}, "dipole_e_Å": -0.01}, {"state": "HCOOH", "formula": "CH₂O₂", "bonded_neighbours_Å": {"H1": "O2 0.97"}, "bader_charges_e": {"H1": 0.59, "O4": -1.21}}, {"state": "the surface without its Ti atom and with 4 H in its place", "formula": "Ti₃₅H₁₆O₇₈", "other_starts_relaxed_by_dft_lie_higher_by_eV": [0.09, 0.17], "bonded_neighbours_Å": {"H126": "O121 0.96", "H127": "O108 0.97", "H128": "O118 0.97", "H129": "O122 0.96", "O86": "Ti68 1.83, Ti67 1.84", "O108": "H127 0.97, Ti97 1.98, Ti102 2.01", "O118": "H128 0.97, Ti98 1.96, Ti106 2.03", "O117": "Ti97 1.78, Ti105 1.89", "O109": "Ti98 1.80, Ti103 1.87"}, "gap_eV": {"r²SCAN+rVV10": 2.26, "HSE06-D3(BJ)": 3.42}, "dipole_e_Å": -0.21}, {"state": "Ti(HCOO)₄", "formula": "TiC₄H₄O₈", "other_starts_relaxed_by_dft_lie_higher_by_eV": [0.1], "bonded_neighbours_Å": {"Ti1": "8 O at 2.07 to 2.12, C15 2.44, C11 2.44, C7 2.44, C3 2.44"}, "bader_charges_e": {"Ti1": 2.33, "O2": -1.19, "O4": -1.17, "O6": -1.17, "O8": -1.19, "O10": -1.19, "O12": -1.17, "O14": -1.19, "O16": -1.17}, "homo_lumo_gap_eV": {"r²SCAN+rVV10": 3.56, "HSE06-D3(BJ)": 4.88}}, {"state": "H₂O", "formula": "H₂O", "bonded_neighbours_Å": {"H1": "O2 0.96"}, "bader_charges_e": {"H1": 0.57, "O2": -1.14}}]}, "notes_on_the_results": {"doubts": ["Binding on this face swings with the number of layers. On the bare slab, split water is bound about 0.1 eV (8%) more strongly than the mean for six and seven layers, and NH₃ within 2% of it. The slab's highest filled level lies in its lower half, about 0.3 eV inside the upper half's gap."]}, "run_times": ["r²SCAN+rVV10 relaxation in our DFT code, with the learned potential PET-MAD choosing the steps, 18 runs (126 to 146 atoms): 40 to 307 s each on 16 vCPUs (AMD EPYC, Intel Xeon).", "r²SCAN+rVV10 single point in our DFT code, with a search for lower electronic states, 18 runs (126 to 146 atoms): 74 to 353 s each on 16 vCPUs (AMD EPYC, AMD EPYC 9755, Intel Xeon).", "search for low forms with the learned potential PET-MAD and D3(BJ), 11 runs (129 to 146 atoms): 1,310 to 11,957 s each on 16 vCPUs (AMD EPYC, Intel Xeon).", "search for low forms with the learned potential PET-MAD and D3(BJ) (126 atoms): 2,694 s on 32 vCPUs (AMD EPYC).", "rev-vdW-DF2 single point in our DFT code, with a search for lower electronic states, 5 runs (126 to 146 atoms): 41 to 85 s each on 16 vCPUs (AMD EPYC, Intel Xeon).", "RPBE single point in our DFT code, with a search for lower electronic states, 5 runs (126 to 146 atoms): 26 to 77 s each on 16 vCPUs (AMD EPYC, AMD EPYC 9755, Intel Xeon).", "HSE06-D3(BJ) single point in our DFT code, with a search for lower electronic states, 3 runs (126 to 129 atoms): 18 to 21 s each on one H200.", "ωB97M-V single point in our DFT code, with a search for lower electronic states (126 atoms): 35 s on one H100.", "HSE06-D3(BJ) single point in our DFT code, with a search for lower electronic states, 2 runs (141 to 146 atoms): 393 to 708 s each on 16 vCPUs (AMD EPYC, Intel Xeon).", "ωB97M-V single point in our DFT code, with a search for lower electronic states, 2 runs (141 to 146 atoms): 1,352 to 1,372 s each on 16 vCPUs (AMD EPYC).", "search for a molecule's low forms with the learned potential OrbMol-v2, 3 runs (3 to 17 atoms): 8 to 88 s each on 8 vCPUs (AMD EPYC).", "r²SCAN+rVV10 relaxation of a molecule in our DFT code, with the learned potential OrbMol-v2 choosing the steps, 4 runs (3 to 17 atoms): 14 to 57 s each on 16 vCPUs (AMD EPYC).", "r²SCAN+rVV10 single point of a molecule in our DFT code, with a search for lower electronic states, 2 runs (3 to 5 atoms): 32 to 40 s each on 8 vCPUs (AMD EPYC).", "rev-vdW-DF2 single point of a molecule in our DFT code, with a search for lower electronic states, 2 runs (3 to 5 atoms): 18 to 21 s each on 8 vCPUs (AMD EPYC).", "RPBE single point of a molecule in our DFT code, with a search for lower electronic states, 2 runs (3 to 5 atoms): 11 to 13 s each on 8 vCPUs (AMD EPYC).", "HSE06-D3(BJ) single point of a molecule in our DFT code, with a search for lower electronic states, 2 runs (3 to 5 atoms): 20 to 28 s each on 8 vCPUs (AMD EPYC).", "ωB97M-V single point of a molecule in our DFT code, with a search for lower electronic states, 2 runs (3 to 5 atoms): 66 to 72 s each on 8 vCPUs (AMD EPYC).", "ωB97M-V single point in our DFT code, with a search for lower electronic states, 2 runs (129 atoms): 35 to 38 s each on one H200.", "r²SCAN+rVV10 single point of a molecule in our DFT code, with a search for lower electronic states, 2 runs (17 atoms): 61 to 95 s each on 16 vCPUs (AMD EPYC).", "rev-vdW-DF2 single point of a molecule in our DFT code, with a search for lower electronic states (17 atoms): 35 s on 16 vCPUs (AMD EPYC).", "RPBE single point of a molecule in our DFT code, with a search for lower electronic states (17 atoms): 24 s on 16 vCPUs (AMD EPYC).", "HSE06-D3(BJ) single point of a molecule in our DFT code, with a search for lower electronic states (17 atoms): 16 s on one H200.", "ωB97M-V single point of a molecule in our DFT code, with a search for lower electronic states (17 atoms): 34 s on one H200.", "r²SCAN+rVV10 single point of the bulk crystal in our DFT code, with a search for lower electronic states (6 atoms): 6 s on 16 vCPUs (AMD EPYC).", "rev-vdW-DF2 single point of the bulk crystal in our DFT code, with a search for lower electronic states (6 atoms): 5 s on 16 vCPUs (AMD EPYC).", "RPBE single point of the bulk crystal in our DFT code, with a search for lower electronic states (6 atoms): 4 s on 16 vCPUs (AMD EPYC).", "HSE06-D3(BJ) single point of the bulk crystal in our DFT code, with a search for lower electronic states (6 atoms): 14 s on one H100.", "ωB97M-V single point of the bulk crystal in our DFT code, with a search for lower electronic states (6 atoms): 13 s on one H200."]}